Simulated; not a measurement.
{"formula": "BiGaAl2O6", "space_group": "C2/c", "property": "surface energy and band edges", "of": {"face": "(1 1 0)", "termination": "O, with Bi at 0.32 Å beneath it as cut"}, "method": {"name": "r²SCAN on a slab, with HSE06 for the band edges that are marked so", "program": "dft", "known_error": "In our tests on ten faces, ionisation energies were on average 0.4 eV off in HSE06 and 0.8 in r²SCAN, and up to 1.1 and 1.7 too low (MgO), and seven faces' affinities 0.3 and 0.4 eV off on average, and up to 0.9 and 1.2; the surface energy is untested."}, "notes": ["The cut breaks 10.0 Bi–O (2.37 to 2.40 Å) and 5.0 Ga–O (1.90 Å) bonds per nm², besides 5.0 Bi–O (3.03 Å) contacts, for the two new faces together.", "The slab is bare and stoichiometric. A learned potential (PET-OMat) chose its cut and starting positions, from which r²SCAN relaxed it, with its middle held. A reconstruction may have been missed.", "The remaining notes are on the crystal's structure and ground state.", "With spin–orbit coupling a gap in r²SCAN is usually too narrow, so it needn't be nearer the real one than the gap without."], "caution": "Some of these results are doubtful; see the notes after them.", "structure": {"cell": {"a": 8.661, "b": 10.683, "c": 6.055, "beta": 116.12}, "sites": [["Bi", "4e", 0, 0.1044, 0.25], ["Ga", "4e", 0, 0.7965, 0.25], ["Al", "8f", 0.1288, 0.4261, 0.1688], ["O", "8f", 0.1003, 0.2671, 0.059], ["O", "8f", 0.1199, 0.4514, 0.4595], ["O", "8f", 0.1317, 0.0782, 0.6875]], "relaxed_in": "r²SCAN", "starting_structure": "a calculated one from the Alexandria database", "slab": {"atoms": 60, "thickness_A": 18.9, "surface_cell": {"a": 6.05, "b": 6.88, "gamma": 73.9}}}, "values": {"surface_energy_J_per_m2": 0.71, "ionisation_energy_eV": 6.24, "electron_affinity_eV": 3.02, "ionisation_energy_hse06_eV": 6.81, "electron_affinity_hse06_eV": 2.75, "gap_at_face_eV": 3.22, "tensile_surface_stress_averaged_over_directions_N_per_m": 3.9, "outer_atoms_move_out_from_slab_middle_A": {"O": -0.07}}, "ground_state": {"method": "r²SCAN", "program": "dft", "energy_above_hull_meV_per_atom": 112, "magnetic_order": "none"}, "notes_on_the_results": {"notes": ["Relaxing moves Ga atoms by up to 1.2 Å, so the values are of a face that has rearranged, and may no longer end as it was cut.", "The surface energy isn't converged with thickness: a thinner slab gives 0.78 J/m².", "Relaxed in a learned potential, the crystal itself gains a little by distorting, which may have lowered this surface energy by up to 0.04 J/m².", "The values leave out spin–orbit coupling, which takes the crystal's gap from 3.22 to 2.74 eV, and can move both band edges.", "The remaining notes are on the crystal's structure and ground state.", "Without spin–orbit coupling, a wide gap in r²SCAN of an oxide of Bi is typically within about 10% of the measured edge of absorption."]}, "run_times": {"this_property": ["The learned potential PET-OMat, first guess at the structure, which DFT may not use (20 atoms): 10 s on 4 vCPUs (AMD EPYC).", "The learned potential PET-OMat, screening and relaxations of candidate slabs, 3 runs (at most 128 atoms): from 3.8 min (1 face) to 11 min (14 faces) on 16 vCPUs (AMD EPYC), summing to 19 min.", "r²SCAN relaxation in a fixed cell, 6 runs (cell with vacuum): from 23 s (40 atoms, 9 k-points, 6 steps) to 40 s (60 atoms, 9 k-points, 8 steps) on 16 vCPUs, summing to 3.0 min.", "r²SCAN single point, 6 runs (cell with vacuum): from 11 s (60 atoms, 8 k-points) to 46 s (60 atoms, 12 k-points) on 16 vCPUs, summing to 2.4 min.", "r²SCAN single point, 6 runs: from 10 s (20 atoms, 48 k-points) to 40 s (60 atoms, 4 k-points, cell with vacuum) on 4 vCPUs, summing to 2.3 min.", "r²SCAN single point with band energies, 3 runs (cell with vacuum): from 19 s (60 atoms, 9 k-points, bands at 20 k-points) to 38 s (100 atoms, 8 k-points, bands at 14 k-points) on 16 vCPUs (AMD EPYC), summing to 77 s.", "r²SCAN single point with band energies, 2 runs (20 atoms, bands at 1 k-point): 6 s (3×3×3 k-mesh) and 15 s (36 k-points) on 4 vCPUs.", "HSE06 single point with band energies (20 atoms, 3×3×3 k-mesh, bands at 5 k-points): 24 s on 16 vCPUs (Intel Xeon).", "HSE06 single point, 3 runs (4 k-points, cell with vacuum): from 33 s (40 atoms) to 2.5 min (60 atoms) on 16 vCPUs (Intel Xeon), summing to 4.0 min.", "Together these used 8.2 vCPU-hours.", "These runs were for 3 cuts of its faces together."]}}